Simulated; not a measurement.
{"formula": "RbAg2Br2Cl", "space_group": "P2_1/m", "property": "electric field gradients and quadrupole couplings", "method": {"name": "r²SCAN+rVV10", "program": "dft", "known_error": "In our tests on 74 crystals, 83 quadrupole couplings of various elements lay typically 10% from the measured ones, and within 25% four times in five, though small ones can be far off."}, "notes": ["The gradients are for atoms at rest. Vzz is the tensor's principal value of largest size. A coupling is the size of eQVzz/h, for the isotope's tabulated quadrupole moment Q (Stone, IAEA, INDC(NDS)-0833, 2021). A site's number counts its element's sites in the structure's order.", "The remaining notes are on the crystal's structure and ground state.", "r²SCAN+rVV10 puts Cu's and Ag's filled d levels too high, so such a compound's gap is typically 1 to 2 eV too narrow, and can close."], "caution": "Some of these results are doubtful; see the notes after them.", "structure": {"cell": {"a": 7.54, "b": 5.822, "c": 8.255, "beta": 107.24}, "sites": [["Rb", "2e", 0.132, 0.25, 0.3291], ["Ag", "4f", 0.4042, 0.002, 0.8225], ["Br", "2e", 0.6207, 0.25, 0.4492], ["Br", "2e", 0.7275, 0.25, 0.9368], ["Cl", "2e", 0.1029, 0.25, 0.7264]], "relaxed_in": "r²SCAN+rVV10", "starting_structure": "a calculated one, made by putting other elements into a structure from the Materials Project or the Crystallography Open Database and relaxing it with the learned potential PET-OMat"}, "values": {"sites": {"Rb": {"Vzz_1e21_V_per_m2": 1.7, "asymmetry": 0.86, "isotope": "87Rb", "quadrupole_coupling_size_MHz": 5.48, "highest_NQR_line_MHz": 3.06}, "Ag": {"Vzz_1e21_V_per_m2": 4.73, "asymmetry": 0.61}, "Br1": {"Vzz_1e21_V_per_m2": 21.5, "asymmetry": 0.58, "isotope": "79Br", "quadrupole_coupling_size_MHz": 160, "highest_NQR_line_MHz": 84.5}, "Br2": {"Vzz_1e21_V_per_m2": 15.7, "asymmetry": 0.45, "isotope": "79Br", "quadrupole_coupling_size_MHz": 117, "highest_NQR_line_MHz": 60.7}, "Cl": {"Vzz_1e21_V_per_m2": 7.26, "asymmetry": 0.76, "Vzz_axis": "at 34° to its shortest bond (to Ag)", "isotope": "35Cl", "quadrupole_coupling_size_MHz": 14.3, "highest_NQR_line_MHz": 7.83}}}, "ground_state": {"method": "r²SCAN+rVV10", "program": "dft", "energy_above_hull_meV_per_atom": 47, "magnetic_order": "none"}, "notes_on_the_results": {"notes": ["By Löwdin's projections, Cl's p orbital along the axis of Vzz holds 1.83 electrons, and the two across it 1.93 each on average. These counts move charge from anions to cations, so they compare only between sites with like neighbours, and to about 0.03 electron. In our tests an imbalance of under 0.2 electron followed the gradient poorly.", "Where the asymmetry is near 1, Vzz's sign and axis say little."]}, "run_times": {"this_property": ["r²SCAN+rVV10 single point with electric field gradients (12 atoms, 120 k-points): 11 s on 16 vCPUs (Intel Xeon).", "r²SCAN+rVV10 single point (12 atoms, 120 k-points): 6 s on 16 vCPUs (AMD EPYC).", "Together these used 4.5 vCPU-minutes."]}}